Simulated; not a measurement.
{"formula": "Sr4(CN2)N2", "space_group": "Pnma", "property": "band gap under pressure", "method": {"name": "r²SCAN, from cells of slightly less and more volume with the shape and atoms relaxed, at 0 K", "program": "dft", "known_error": "In our tests of r²SCAN on nine mostly stiff crystals without moments, the gap's dE/d ln V was on average 1.0 eV from the measured one and its dE/dP 7 meV per GPa, though a soft crystal's error per GPa can be many times that."}, "notes": ["The remaining notes are on the crystal's structure and ground state.", "The gap in r²SCAN is typically 20 to 30% too narrow, by our tests."], "caution": "Some of these results are doubtful; see the notes after them.", "structure": {"cell": {"a": 12.27, "b": 3.815, "c": 14.417}, "sites": [["Sr", "4c", 0.0946, 0.25, 0.185], ["Sr", "4c", 0.1591, 0.25, 0.7607], ["Sr", "4c", 0.3752, 0.25, 0.4674], ["Sr", "4c", 0.3866, 0.25, 0.9028], ["C", "4c", 0.3515, 0.25, 0.097], ["N", "4c", 0.013, 0.25, 0.8795], ["N", "4c", 0.2204, 0.25, 0.3302], ["N", "4c", 0.2598, 0.25, 0.0622], ["N", "4c", 0.4448, 0.25, 0.1298]], "relaxed_in": "r²SCAN", "starting_structure": "a measured one from the Crystallography Open Database"}, "values": {"gap_slope_with_pressure_meV_per_GPa": null, "gap_slope_with_log_volume_eV": null, "least_direct_gap_slope_with_log_volume_eV": null, "hydrostatic_bulk_modulus_GPa": 46.7}, "ground_state": {"method": "r²SCAN", "program": "dft", "energy_above_hull_meV_per_atom": 0, "band_gap_eV": 1.53, "magnetic_order": "none"}, "notes_on_the_results": {"notes": ["With 2% less and more volume (steps of 0.02 in ln V), and the shape and atoms relaxed, the pressure changes by +0.98 and −0.88 GPa, which is a bulk modulus of 46.7 GPa. Each 1% of volume changes a by 0.05%, b by 0.20% and c by 0.74%.", "The r²SCAN gap changes by +39 meV when squeezed and by −20 meV when stretched. Those make no single slope. The squeezed side alone gives a dE/d ln V of −1.96 eV and the stretched side −0.98, and neither counts as a result.", "The least direct gap changes by +61 meV when squeezed and by −44 meV when stretched. Those make no single slope. The squeezed side alone gives a dE/d ln V of −3.03 eV and the stretched side −2.19, and neither counts as a result."]}, "run_times": {"this_property": ["r²SCAN relaxation in a fixed cell, 8 runs (36 atoms, 56 k-points): from 35 s (4 steps) to 67 s (6 steps) on 16 vCPUs, summing to 7.1 min.", "r²SCAN single point with band energies, 3 runs (36 atoms, bands at 28 k-points): from 17 s (12 k-points) to 21 s (20 k-points) on 16 vCPUs (AMD EPYC), summing to 55 s.", "Together these used 2.1 vCPU-hours."]}}